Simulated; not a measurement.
{"formula": "CuV6O15", "space_group": "P-1", "property": "orbital make-up of the electronic states", "method": {"name": "r²SCAN+U (U = 1 eV on V), with Löwdin's projections of the states", "program": "our DFT code", "known_error": "In our tests on eleven compounds of Cr to Ni, VASP's U, which acts on other orbitals than our DFT code's, gave the d states 1 to 9 points more of the valence edge, in one made the lowest empty state another band's, and moved the d states' centre up by up to 0.4 eV and the anion's p down by up to 0.6 in the five where those were compared, while another choice of orbitals often changes a share by 10 to 60% of itself."}, "notes": ["Our DFT code projects the states on free atoms' orbitals, made orthogonal by Löwdin's method, and our own script averages over energy, so counts and shares are approximate.", "A shell's centre is the mean energy of the middle 80% of its filled states, over all its element's atoms, and its marks are the means around their 10% and 90% points. Its count includes its share of the bonds, so a formally empty shell has one too.", "What a shell has below the lowest energy that is counted, as in the 2s bands of N, O and F, is left out, so its count can be short.", "Energies are from the Fermi level, and states are counted down to −12 eV. A shell may have gaps between its marks, so its centre is a mean and needn't be a level. Weight in a distant band can pull a mark far out, and the centre too.", "The U lowers the filled states of the shell that it acts on and raises the empty ones, so these figures depend on its size.", "Densities of states are of both spins, and are converged to about 5%, except beside narrow peaks and in dips. Those at the Fermi level are averaged over about 0.1 eV, so beside a steep edge they take in its tail.", "The rest of the states lies in shells that aren't named, such as most elements' outer s, or in no orbital, as between the atoms. Most metals' empty p shells aren't projected on, so their neighbours' counts and shares take in part of that weight.", "The remaining notes are on the crystal's structure and ground state.", "r²SCAN binds monovalent Cu in oxides too weakly against divalent Cu and the metal, by about 0.1 eV for each Cu atom in our test against measurement. So it makes Cu₂O unstable against CuO and Cu, though the real one is stable.", "r²SCAN+U can choose the wrong magnetic order, or give one to a crystal that really has none."], "caution": "The crystal's structure or ground state is in some doubt; see the notes after the results.", "structure": {"cell": {"a": 7.234, "b": 7.707, "c": 10.044, "alpha": 74.52, "beta": 90.55, "gamma": 76.72}, "sites": [["Cu", "2i", 0.3081, 0.0317, 0.6315], ["V", "2i", 0.056, 0.777, 0.1223], ["V", "2i", 0.1446, 0.4322, 0.4052], ["V", "2i", 0.1688, 0.326, 0.0957], ["V", "2i", 0.3324, 0.6649, 0.9126], ["V", "2i", 0.3603, 0.5867, 0.5923], ["V", "2i", 0.4406, 0.223, 0.8765], ["O", "1a", 0, 0, 0], ["O", "1d", 0.5, 0, 0], ["O", "2i", 0.0367, 0.8053, 0.2736], ["O", "2i", 0.0845, 0.6329, 0.95], ["O", "2i", 0.1183, 0.532, 0.5669], ["O", "2i", 0.1292, 0.4814, 0.2221], ["O", "2i", 0.1842, 0.2616, 0.917], ["O", "2i", 0.2196, 0.2096, 0.4623], ["O", "2i", 0.2289, 0.1307, 0.2045], ["O", "2i", 0.2925, 0.8666, 0.7995], ["O", "2i", 0.3279, 0.8086, 0.549], ["O", "2i", 0.318, 0.7357, 0.0901], ["O", "2i", 0.3684, 0.5205, 0.7735], ["O", "2i", 0.3752, 0.5018, 0.4214], ["O", "2i", 0.3981, 0.3826, 0.0408], ["O", "2i", 0.4277, 0.1863, 0.7246]], "relaxed_in": "r²SCAN+U (U = 1 eV on V)", "starting_structure": "a calculated one from the Materials Project"}, "values": {"filled_shells": {"Cu 3d": {"electrons_per_atom": 9.4, "centre_eV": -1.8, "lower_mark_eV": -4.7, "upper_mark_eV": -0.9}, "V 3d": {"electrons_per_atom": 2.9, "centre_eV": -4.92, "lower_mark_eV": -6.7, "upper_mark_eV": -1.7}, "O 2p": {"electrons_per_atom": 4.8, "centre_eV": -4.41, "lower_mark_eV": -6.5, "upper_mark_eV": -2.5}}, "states_at_the_fermi_level_per_eV_per_atom": 0.21, "mean_states_per_eV_per_atom_in_ranges_from_the_fermi_level": {"−1.5 to 0 eV": 0.22, "−0.3 to 0 eV": 0.22, "0 to 0.3 eV": 0.071, "0 to 1.5 eV": 0.3}, "shares_at_the_fermi_level_percent": {"Cu 3d": 48, "V 3d": 33, "O 2p": 14, "the rest": 6}, "states_at_the_fermi_level_per_eV_per_atom_of_its_element": {"Cu 3d": 2.25, "V 3d": 0.26, "O 2p": 0.044}}, "ground_state": {"method": "r²SCAN+U", "program": "our DFT code", "energy_above_hull_meV_per_atom": 18, "magnetic_order": "ferrimagnetic", "kind_of_order_is_decided_in_this_method": false}, "notes_on_the_results": {"notes": ["Within 1.5 eV of the Fermi level the density of states, per eV and atom and averaged over about 0.1 eV, is highest (0.76) at the upper end of that range. Within 1.5 eV of the Fermi level it is lowest (0.016) at +0.30 eV.", "The remaining notes are on the crystal's structure and ground state.", "The crystal's relaxation moved far from the starting structure.", "The magnetic order is undecided, since the lowest states are too close to rank with confidence.", "In its magnetic order, a distortion shifts atoms by up to 0.04 Å, which is averaged out in the structure that is given.", "The electrons with a U may settle in several states, and this is the lowest that a search found in this cell.", "The crystal comes out as a metal with its U, which suits insulators: a U favours moments, and an order of charges or orbitals that would open a gap can be missed."]}, "run_times": {"this_property": ["Our DFT code, r²SCAN+U single point with density of states (44 atoms, 100 k-points, 630-point k-mesh for the density of states, spin-polarised): 39 min on 16 vCPUs (AMD EPYC)."]}}